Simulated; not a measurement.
{"formula": "C18H20CuN4O6", "space_group": "P-1", "property": "orbital make-up of the electronic states", "method": {"name": "r²SCAN+rVV10, with Löwdin's projections of the states", "program": "our DFT code", "known_error": "In our tests on 61 crystals, our DFT code and VASP agreed within 0.05 eV on a centre and 1 point on a share nine times in ten, but another choice of orbitals often changes a share by 10 to 60% of itself, and typically moves a centre by 0.1 eV, or by 0.3 for an early metal's d and 0.7 for a metal's p."}, "notes": ["Our DFT code projects the states on free atoms' orbitals, made orthogonal by Löwdin's method, and our own script averages over energy, so counts and shares are approximate.", "A shell's centre is the mean energy of the middle 80% of its filled states, over all its element's atoms, and its marks are the means around their 10% and 90% points. Its count includes its share of the bonds, so a formally empty shell has one too.", "What a shell has below the lowest energy that is counted, as in the 2s bands of N, O and F, is left out, so its count can be short.", "Energies are from the valence-band top, and states are counted down to −12 eV. A shell may have gaps between its marks, so its centre is a mean and needn't be a level. Weight in a distant band can pull a mark far out, and the centre too.", "The shares of the highest filled and the lowest empty state are means over any states that are degenerate with them. Those within 0.3 eV can differ, since a flatter band nearby can outweigh that state.", "The rest of the states lies in shells that aren't named, such as most elements' outer s, or in no orbital, as between the atoms. Most metals' empty p shells aren't projected on, so their neighbours' counts and shares take in part of that weight.", "The remaining notes are on the crystal's structure and ground state.", "r²SCAN binds monovalent Cu in oxides too weakly against divalent Cu and the metal, by about 0.1 eV for each Cu atom in our test against measurement. So it makes Cu₂O unstable against CuO and Cu, though the real one is stable.", "Without a U, the gap in r²SCAN+rVV10 of a compound with moments on an open d shell can be several times too narrow.", "r²SCAN+rVV10 can choose the wrong magnetic order, or give one to a crystal that really has none."], "caution": "The crystal's structure or ground state is in some doubt; see the notes after the results.", "values": {"filled_shells": {"N 2p": {"electrons_per_atom": 3.4, "centre_eV": -4.79, "lower_mark_eV": -9.3, "upper_mark_eV": -1.1}, "H 1s": {"electrons_per_atom": 0.6, "centre_eV": -5.86, "lower_mark_eV": -9.7, "upper_mark_eV": -2.8}, "Cu 3d": {"electrons_per_atom": 9.3, "centre_eV": -2.21, "lower_mark_eV": -4.4, "upper_mark_eV": -1.0}, "C 2p": {"electrons_per_atom": 2.6, "centre_eV": -5.23, "lower_mark_eV": -9.0, "upper_mark_eV": -1.9}, "O 2p": {"electrons_per_atom": 4.6, "centre_eV": -4.09, "lower_mark_eV": -8.0, "upper_mark_eV": -1.0}}, "shares_within_0.3_eV_of_the_valence_band_top_percent": {"Cu 3d": 32, "O 2p": 31, "N 2p": 19, "C 2p": 7, "H 1s": 2, "the rest": 9}, "shares_within_0.3_eV_of_the_conduction_band_bottom_percent": {"Cu 3d": 56, "O 2p": 18, "N 2p": 12, "C 2p": 4, "H 1s": 2, "the rest": 8}, "shares_of_the_highest_filled_state_percent": {"O 2p": 33, "Cu 3d": 31, "N 2p": 19, "C 2p": 8, "H 1s": 2, "the rest": 8}, "shares_of_the_lowest_empty_state_percent": {"Cu 3d": 58, "O 2p": 17, "N 2p": 12, "C 2p": 3, "H 1s": 2, "the rest": 8}, "other_spins_edge_below_the_valence_band_top_eV": 0.56, "other_spins_edge_above_the_conduction_band_bottom_eV": 0.69, "top_and_bottom_have_opposite_spins": true}, "structure": {"cell": {"a": 7.643, "b": 7.73, "c": 8.967, "alpha": 65.48, "beta": 71, "gamma": 79.57}, "sites": [["N", "2i", 0.1972, 0.1677, 0.9547], ["N", "2i", 0.2361, 0.4529, 0.3338], ["H", "2i", 0.0419, 0.2958, 0.4826], ["H", "2i", 0.1702, 0.3445, 0.7147], ["H", "2i", 0.1902, 0.8092, 0.564], ["H", "2i", 0.2182, 0.05, 0.4244], ["H", "2i", 0.2302, 0.6065, 0.0824], ["H", "2i", 0.2428, 0.0104, 0.1894], ["H", "2i", 0.4547, 0.5135, 0.6276], ["H", "2i", 0.4694, 0.8309, 0.8771], ["H", "2i", 0.4795, 0.7986, 0.6373], ["H", "2i", 0.48, 0.1447, 0.5808], ["Cu", "1a", 0, 0, 0], ["C", "2i", 0.1395, 0.9984, 0.6885], ["C", "2i", 0.2469, 0.9415, 0.5402], ["C", "2i", 0.2541, 0.3094, 0.8011], ["C", "2i", 0.2939, 0.1246, 0.0675], ["C", "2i", 0.3033, 0.5667, 0.1792], ["C", "2i", 0.4125, 0.4032, 0.7535], ["C", "2i", 0.4547, 0.9099, 0.5206], ["C", "2i", 0.4532, 0.2136, 0.0298], ["C", "2i", 0.4798, 0.6477, 0.1329], ["O", "2i", 0.0226, 0.1376, 0.6706], ["O", "2i", 0.0694, 0.3895, 0.3606], ["O", "2i", 0.1697, 0.8977, 0.8325]], "relaxed_in": "r²SCAN+rVV10", "starting_structure": "a measured one from the Crystallography Open Database"}, "ground_state": {"method": "r²SCAN+rVV10", "program": "our DFT code", "energy_above_hull_meV_per_atom": 265, "magnetic_order": "ferromagnetic", "kind_of_order_is_decided_in_this_method": false}, "notes_on_the_results": {"notes": ["The remaining notes are on the crystal's structure and ground state.", "Its volume ends 7% smaller and its cell's b ends 6% shorter than in the measured structure from which it began. The calculation leaves out thermal and zero-point expansion.", "The magnetic order is undecided, since the lowest states are too close to rank with confidence. The spins lie 7.6 Å or more apart and hardly couple, so they would be paramagnetic at all but the lowest temperatures.", "The gap depends on the order: in r²SCAN+rVV10 and on the same k-points, another state, with opposed spins and no net moment, has a gap that is 0.09 eV wider."]}, "run_times": {"this_property": ["Our DFT code, r²SCAN+rVV10 single point with density of states (49 atoms, 4×4×4 k-mesh, 448-point k-mesh for the density of states, spin-polarised): 3.4 min on 16 vCPUs (AMD EPYC)."]}}